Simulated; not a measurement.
{"formula": "BaRuO3", "space_group": "R-3m", "property": "pair of antisites", "of": {"defect": "Ba and Ru on each other's sites", "ends_as": "another defect, in which an exchanged atom lies far from the site that it was given", "charge": 0}, "method": {"name": "r²SCAN supercell, relaxed in a fixed cell", "program": "dft", "known_error": "It wasn't checked against measurement; in seven tests a larger cell changed it by up to 0.34 eV, and may change it by more where the two atoms aren't neighbours or leave their sites."}, "notes": ["Those differ slightly, which adds to the error of any difference between the runs, and can by itself fail a check.", "Two nearby atoms of unlike elements, from among Ba and Ru, were exchanged in a ferrimagnetic supercell of 60 atoms that repeats every 9.8 Å, and all atoms were relaxed in the fixed cell.", "An element's sites are numbered in the order in which the structure lists them.", "The remaining notes are on the crystal's structure and ground state.", "Without a U, r²SCAN can turn an insulating oxide or halide with moments into a metal.", "r²SCAN can give a metal moments that are too large, or that the real one lacks, and can choose the wrong order."], "caution": "Some of these results are doubtful; see the notes after them.", "values": {"energy_to_exchange_two_nearby_atoms_eV": 6.75}, "structure": {"cell": {"a": 5.771, "c": 21.549}, "sites": [["Ba", "3a", 0, 0, 0], ["Ba", "6c", 0, 0, 0.218], ["Ru", "3b", 0, 0, 0.5], ["Ru", "6c", 0, 0, 0.3832], ["O", "9e", 0.5, 0, 0], ["O", "18h", 0.1563, 0.8437, 0.5584]], "relaxed_in": "r²SCAN", "starting_structure": "a calculated one from the Materials Project"}, "ground_state": {"method": "r²SCAN", "program": "dft", "energy_above_hull_meV_per_atom": 0, "magnetic_order": "ferrimagnetic", "kind_of_order_is_decided_in_this_method": false}, "notes_on_the_results": {"notes": ["The cheapest pair that stays exchanged is Ba2–Ru2 (3.60 Å), whose exchange takes 6.75 eV.", "The exchanged Ru ends 1.0 Å from the site that it was given, so the energy is that of what the swap turns into, and not of a plain pair of antisites. The distances that shorten by 0.4 Å or more, to under 3.6 Å, are 1 Ru–Ru from 3.52 to 2.54 Å, 2 O–Ru from 2.95 to 1.90 Å, 2 Ba–Ru from 3.97 to 3.37 Å, 3 O–Ru from 2.91 to 2.13 Å, 1 Ru–Ru from 3.63 to 3.03 Å, 2 Ba–O from 4.46 to 3.43 Å and 6 more, which may include new bonds. Besides, 1 Ru, 1 Ba and 3 O move by 0.7 to 1.7 Å.", "The exchanged atoms' moments: Ru +0.3 μB, against +0.9 on its own site. Each is counted in a sphere whose size follows the atom's shortest bond, so part of a change can come from that. It changes the crystal's net moment by −3.76 μB.", "The swap is set against the supercell relaxed without it, which lies 0.03 eV under the undistorted crystal. A learned potential (PET-OMat) gave DFT its first guesses. It also pushed the atoms around this pair to look for other minima, and the lowest that it reached in that way led DFT to the form that counts. Also relaxed: Ba1–Ru2 (3.51 Å), 0.04 eV higher; Ba2–Ru2 (3.63 Å) from a pushed guess, 0.22 eV higher; Ba2–Ru2 (3.63 Å) from its first guess, 0.36 eV higher; Ba2–Ru2 (3.60 Å) from its first guess, 0.36 eV higher; Ba1–Ru2 (3.49 Å), 0.40 eV higher; Ba2–Ru1 (6.08 Å), 2.47 eV higher; another Ba2–Ru1 (6.08 Å), 2.47 eV higher. Part of that comparison is only on the relaxation's coarser k-points. Ba2–Ru2 (3.56 Å), Ba2–Ru1 (3.52 Å), Ba2–Ru1 (3.49 Å) and another Ba2–Ru1 (3.49 Å) don't count, since on relaxing one of the two atoms goes back to its own site. Further pairs were relaxed only with that potential, which puts Ba1–Ru1 (4.89 Å) and Ba1–Ru1 (4.90 Å) higher, though it can misrank them.", "The remaining notes are on the crystal's structure and ground state.", "The magnetic order is undecided, since the states that were compared may fill their orbitals differently.", "A distortion to a lower symmetry strains the crystal by up to 0.5% and shifts atoms by up to 0.03 Å, which is averaged out in the structure that is given.", "The ground state leaves out spin–orbit coupling, which is strong on Ru, and can change or remove the moments, and with them the order and any gap."]}, "run_times": {"this_property": ["The learned potential PET-OMat, relaxations of a supercell with an antisite pair, 2 runs (60 atoms): 74 s (9 defect positions) and 1.9 min (3 defect positions) on 16 vCPUs (Intel Xeon).", "r²SCAN relaxation in a fixed cell, 4 runs (60 atoms, 24 k-points, spin-polarised): from 26 min (12 steps) to 60 min (25 steps) on 16 vCPUs (AMD EPYC), summing to 2.7 h.", "r²SCAN single point, 22 runs (spin-polarised): from 11 s (15 atoms, 96 k-points) to 8.8 min (60 atoms, 175 k-points) on 16 vCPUs (AMD EPYC), summing to 51 min.", "r²SCAN single point, 4 runs (60 atoms, 175 k-points, spin-polarised): 5.9 to 11 min each on 32 vCPUs (AMD EPYC), summing to 32 min.", "r²SCAN relaxation in a fixed cell, 11 runs (60 atoms, 24 k-points, spin-polarised): from 2.7 min (8 steps) to 15 min (32 steps) on 16 vCPUs (AMD EPYC), summing to 73 min.", "Together these used 95 vCPU-hours.", "Its runs, timed or not, include those on the perfect crystal."]}}